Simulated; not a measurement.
{"film": "amorphous In–Zn oxide (In:Zn = 1:1)", "defect": "an oxygen vacancy", "method": "Plane-wave PAW DFT in VASP 6.6.1, with the potentials In_d, Ga_d_GW, Zn, O and H, at 450 eV, in a periodic amorphous cell of about 72 metal atoms, made self-consistent at the one k-point (¼, ¼, ¼). Each run begins with a rough one in PBEsol, which in a charged cell gives a BRMIX warning, as it starts from neutral atoms. Every run is a single point at a structure that r²SCAN relaxed in our DFT code, in a cell that a learned potential had quenched. A defect's structure is a minimum from a search about one site. It needn't be the lowest there, nor its charge the stable one. The cell has one defect for about 100 O, and a uniform background cancels any charge. Its O are matched to the perfect film's by the least movement, which also names any vacant site, and a distance from the defect is from the nearest of that site and its H. r²SCAN and LAK are meta-GGAs, and HSE06 is a screened hybrid. A hyperfine coupling, as ESR or ENDOR sees it, is between the cell's one unpaired electron and a nucleus, with the atoms at rest, scalar relativity and no spin–orbit coupling. It has an isotropic (Fermi contact) part and a dipolar one, and its principal values include both. The core's polarisation is included for O, and left out for the metals. The nuclear g-factors are 5.586 for ¹H, −0.758 for ¹⁷O, 1.231 for ¹¹⁵In, 1.344 for ⁶⁹Ga and 0.350 for ⁶⁷Zn, from PySCF's table. An atom's spin is that within its own sphere, so the atoms' spins add up to less than one, and H's small sphere holds only about 37% of a neutral H atom's. The spread is the share of the atoms over which the spin lies, by the participation ratio of their spins' sizes. The pattern's standard deviation is that in field of all the ESR lines together, resolved splittings included, from the couplings of all the cell's In, Ga and H, taken as those isotopes, over all directions, at a g of 2 and in a much greater field. It isn't one line's width, and where one nucleus gives most of it, ESR may see separate lines. In, Ga and Zn count as bonded to O within 2.65, 2.35 and 2.5 Å, and to H within 2.45, 2.2 and 2.25, and H to O within 1.3.", "film's_making": "The film is modelled by 7 cubic, periodic and stoichiometric cells of 162 atoms, with no surface and no hydrogen of their own. A learned potential cooled each from a melt, at 10 K/ps from 1,900 to 700 K, at no pressure. 5 more of this film's cells were dropped for beginning to crystallise. r²SCAN relaxed the cells to zero pressure, though a cube keeps a shear stress of about 1 GPa, and aged them: it put a vacancy (neutral, and +2) or a proton at each O, or a hydride beside each metal atom, relaxed, undid that and relaxed again, and kept any form that was over 0.04 eV lower with no O–O or metal–metal bond. A wider search can still find lower ones. A sputtered or ALD film isn't made so, and its structure may differ.", "known_errors": "Such a form is almost never the stable one, and many sites have none. Of about 2,100, 99% lay over the mean of the two neighbouring charges in HSE06, and a neutral H atom by 1.7 to 3.2 eV. In eight small radicals in r²SCAN, each element's largest principal values were on average within 3% of those of PySCF with all electrons. In another, whose spin lies in a p orbital of O, r²SCAN's isotropic part there was 50% too large, and HSE06's 4%. At a Zn with spin in its d shell, the core's term that is left out can exceed the isotropic coupling. In six defects' cells in r²SCAN, four k-points moved the largest isotropic coupling by at most 3%, though in three the gap closed, so a larger cell, which wasn't tried, might not hold the electron so. LAK's and HSE06's values are at r²SCAN's structure, and would differ at their own. No second code has repeated a film.", "lab_check": "Against the largest principal values at ten nuclei, of interstitial Zn in ZnSe, H in CaF₂, muonium in MgO and the radicals ZnH, GaO and InO, HSE06's median miss was 5%, with eight within 30%, which passes our bars of 15% and three quarters. r²SCAN's was 5%, and LAK's 6%. But the only Ga and In among them, in GaO and InO, were 46 and 68% too small in HSE06, 30 and 44% in r²SCAN, and 10 and 12% in LAK. We found no measured coupling of a vacancy, or in a film.", "series": "Hyperfine couplings: oxygen vacancies in amorphous In–Zn oxide (In:Zn = 1:1)", "cell": {"name": "cell 5, site 127", "atoms_with_no_defect": "In36 Zn36 O90", "side_Å": 12.79, "film's_density_g/cm³": 6.32}, "charge": "+1", "metals_about_the_vacant_site_in_the_perfect_film": "InZn2", "atoms_within_4_Å_of_the_defect_or_described_below,_by_their_numbers_in_this_cell,_xyz_in_Å": "the vacant site: 0.00 0.00 0.00; Zn 51: -0.68 1.16 -1.10; Zn 55: 0.48 -1.42 -1.26; In 12: 1.21 0.62 2.03; O 98: 0.47 -1.24 2.23; O 149: 2.12 -1.76 -0.17; O 124: 0.68 2.64 -1.03; O 110: -0.46 -2.90 -0.32; O 151: -0.18 2.12 2.06; O 132: -2.50 -1.32 1.39; O 76: 2.81 1.21 0.92; O 152: -0.66 1.23 -3.07; In 32: 0.99 -2.99 1.30; O 81: -2.42 2.19 -1.16; Zn 49: 3.52 -0.52 0.44; O 100: 0.75 -1.69 -3.15; Zn 40: 2.50 2.72 -0.23; In 3: -1.37 -1.49 3.16; In 28: -1.97 3.08 -3.18; In 14: 0.72 -3.73 -3.86", "about_this_form": ["This form is a minimum in r²SCAN, but not in HSE06. Relaxing it in HSE06 in our DFT code led to another structure, with a move of 0.8 Å and a formation energy about 0.1 eV lower. All values here, HSE06's included, are at r²SCAN's structure.", "A wider search in r²SCAN has since found a lower form at this site and charge.", "In r²SCAN this form's highest filled level lies over the conduction edge or within 0.6 eV of it, so in a larger cell the band may take its electrons."], "electrons": "one more than O²⁻, OH⁻, H⁻ and H₂ need", "spin's_spread": {"r²SCAN": 0.054, "LAK": 0.052, "HSE06": 0.043}, "atom_with_the_most_spin_in_its_sphere": {"r²SCAN": "Zn 51", "LAK": "Zn 51", "HSE06": "Zn 51"}, "nuclei,_which_are_any_H_and_the_atoms_with_the_most_spin_or_contact_density": [{"nucleus": "⁶⁷Zn of atom 51", "neighbours": "O at 1.97, 2.02 and 2.03 Å; nearest metal Zn at 2.79 Å", "from_the_defect_Å": 1.73, "in_the_perfect_film": "O at 1.84, 1.98, 1.99 and 2.06 Å; nearest metal Zn at 2.80 Å", "moved_from_there_Å": 0.17, "spin_in_s,_p_and_d": {"r²SCAN": "0.083 0.063 -0.005", "LAK": "0.088 0.067 -0.007", "HSE06": "0.090 0.064 -0.003"}, "isotropic_coupling_MHz": {"r²SCAN": 377, "LAK": 382, "HSE06": 394}, "principal_values_MHz": {"r²SCAN": [367, 367, 397], "LAK": [371, 371, 403], "HSE06": [384, 384, 416]}}, {"nucleus": "⁶⁷Zn of atom 55", "neighbours": "O at 1.93, 1.99 and 1.99 Å; nearest metal Zn at 2.83 Å", "from_the_defect_Å": 1.96, "in_the_perfect_film": "O at 1.90, 1.91, 2.03 and 2.06 Å; nearest metal Zn at 3.01 Å", "moved_from_there_Å": 0.12, "spin_in_s,_p_and_d": {"r²SCAN": "0.039 0.044 0.008", "LAK": "0.039 0.046 0.009", "HSE06": "0.045 0.047 0.007"}, "isotropic_coupling_MHz": {"r²SCAN": 175, "LAK": 167, "HSE06": 194}, "principal_values_MHz": {"r²SCAN": [165, 168, 192], "LAK": [156, 160, 186], "HSE06": [183, 186, 211]}}, {"nucleus": "¹⁷O of atom 152", "neighbours_(and_how_many_O_each_metal_has)": "Zn at 1.92 Å (4 O), Zn at 1.95 Å (4 O), Zn at 1.97 Å (3 O), In at 2.28 Å (6 O)", "from_the_defect_Å": 3.37, "in_the_perfect_film": "Zn at 1.93 Å (4 O), Zn at 1.95 Å (4 O), Zn at 1.98 Å (4 O), In at 2.29 Å (6 O)", "moved_from_there_Å": 0.03, "spin_in_s,_p_and_d": {"r²SCAN": "0.004 0.047 0.000", "LAK": "0.005 0.050 0.000", "HSE06": "0.005 0.045 0.000"}, "isotropic_coupling_MHz": {"r²SCAN": -39.3, "LAK": -41.3, "HSE06": -41.2}, "principal_values_MHz": {"r²SCAN": [-30.0, -30.3, -57.8], "LAK": [-32.1, -32.3, -59.6], "HSE06": [-32.0, -32.2, -59.4]}}, {"nucleus": "¹⁷O of atom 124", "neighbours_(and_how_many_O_each_metal_has)": "Zn at 1.98 Å (4 O), Zn at 2.02 Å (3 O), Zn at 2.02 Å (4 O), In at 2.17 Å (6 O)", "from_the_defect_Å": 2.92, "in_the_perfect_film": "Zn at 1.93 Å (4 O), Zn at 1.99 Å (4 O), Zn at 2.06 Å (4 O), In at 2.11 Å (6 O)", "moved_from_there_Å": 0.12, "spin_in_s,_p_and_d": {"r²SCAN": "0.003 0.028 0.000", "LAK": "0.003 0.032 0.000", "HSE06": "0.004 0.026 0.000"}, "isotropic_coupling_MHz": {"r²SCAN": -28.0, "LAK": -29.7, "HSE06": -30.3}, "principal_values_MHz": {"r²SCAN": [-22.4, -22.5, -39.3], "LAK": [-23.7, -23.9, -41.5], "HSE06": [-24.8, -25.1, -41.0]}}, {"nucleus": "¹¹⁵In of atom 28", "neighbours": "O at 2.16, 2.22, 2.22, 2.25, 2.26 and 2.28 Å; nearest metal Zn at 2.89 Å", "from_the_defect_Å": 4.84, "in_the_perfect_film": "O at 2.13, 2.21, 2.22, 2.24, 2.28 and 2.29 Å; nearest metal Zn at 2.93 Å", "moved_from_there_Å": 0.04, "spin_in_s,_p_and_d": {"r²SCAN": "0.004 0.001 0.000", "LAK": "0.004 0.000 0.000", "HSE06": "0.004 0.001 0.000"}, "isotropic_coupling_MHz": {"r²SCAN": 124, "LAK": 97, "HSE06": 112}, "principal_values_MHz": {"r²SCAN": [123, 124, 126], "LAK": [96, 96, 99], "HSE06": [111, 111, 114]}}, {"nucleus": "¹¹⁵In of atom 14", "neighbours": "O at 2.11, 2.16, 2.16, 2.22, 2.26 and 2.28 Å; nearest metal Zn at 2.97 Å", "from_the_defect_Å": 5.42, "in_the_perfect_film": "O at 2.11, 2.13, 2.18, 2.21, 2.25 and 2.34 Å; nearest metal Zn at 2.95 Å", "moved_from_there_Å": 0.06, "spin_in_s,_p_and_d": {"r²SCAN": "0.002 0.001 0.000", "LAK": "0.002 0.001 0.000", "HSE06": "0.002 0.001 0.000"}, "isotropic_coupling_MHz": {"r²SCAN": 54.4, "LAK": 42.9, "HSE06": 49.4}, "principal_values_MHz": {"r²SCAN": [52.8, 52.9, 57.6], "LAK": [41.1, 41.3, 46.2], "HSE06": [47.7, 47.9, 52.6]}}], "ESR_pattern's_standard_deviation_mT": {"whole": {"r²SCAN": 18.0, "LAK": 13.5, "HSE06": 15.9}, "without_the_nucleus_that_adds_most": {"r²SCAN": 12.7, "LAK": 9.2, "HSE06": 11.0}}, "run_times": ["r²SCAN single point with spin, and hyperfine couplings, in VASP (161 atoms): 1,714 s on 16 vCPUs (AMD EPYC).", "LAK single point with spin, and hyperfine couplings, in VASP (161 atoms): 2,274 s on 16 vCPUs (Intel Xeon).", "HSE06 single point with spin, and hyperfine couplings, in VASP (161 atoms): 4,104 s on 32 vCPUs (AMD EPYC)."]}